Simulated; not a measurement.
{"film": "amorphous In–Ga–Zn oxide (In:Ga:Zn = 1:2:1)", "defect": "one added H", "method": "Plane-wave PAW DFT in VASP 6.6.1, with the potentials In_d, Ga_d_GW, Zn, O and H, at 450 eV, in a periodic amorphous cell of about 72 metal atoms, made self-consistent at the one k-point (¼, ¼, ¼). Each run begins with a rough one in PBEsol, which in a charged cell gives a BRMIX warning, as it starts from neutral atoms. Every run is a single point at a structure that r²SCAN relaxed in our DFT code, in a cell that a learned potential had quenched. A defect's structure is a minimum from a search about one site. It needn't be the lowest there, nor its charge the stable one. The cell has one defect for about 100 O, and a uniform background cancels any charge. Its O are matched to the perfect film's by the least movement, which also names any vacant site, and a distance from the defect is from the nearest of that site and its H. r²SCAN and LAK are meta-GGAs, and HSE06 is a screened hybrid. A quadrupole coupling, as NMR sees it, is C_Q = eQV_zz/h, where V_zz is the largest principal value in size of the electric field gradient at the nucleus, with the atoms at rest and no spin. η is that tensor's asymmetry, from 0 to 1, and near 1 the sign of C_Q means little. Q is 2.85783 for ²H, −25.58 for ¹⁷O, 772 for ¹¹⁵In, 107 for ⁷¹Ga and 122 for ⁶⁷Zn, in mb (Pyykkö, Mol. Phys. 116, 1328, 2018), the last good to 8%. The cores are frozen, so their polarisation is left out. The atoms described are any H, any hydroxyl's O, the nearest metal to any H on metal and, where electrons are trapped, the nearby metal or pair of metals whose spheres gain most s electrons in r²SCAN. Beside an H, those must also match the metals that hold the electrons in our DFT code. If that leaves no O or no metal, the most changed one is added, which is that within 4 Å whose 1s level the defect moves most, up or down. In, Ga and Zn count as bonded to O within 2.65, 2.35 and 2.5 Å, and to H within 2.45, 2.2 and 2.25, and H to O within 1.3.", "film's_making": "The film is modelled by 8 cubic, periodic and stoichiometric cells of 171 atoms, with no surface and no hydrogen of their own. A learned potential cooled each from a melt, at 10 K/ps from 1,900 to 700 K, at no pressure. r²SCAN relaxed the cells to zero pressure, though a cube keeps a shear stress of about 1 GPa, and aged them: it put a vacancy (neutral, and +2) or a proton at each O, or a hydride beside each metal atom, relaxed, undid that and relaxed again, and kept any form that was over 0.04 eV lower with no O–O or metal–metal bond. A wider search can still find lower ones. A sputtered or ALD film isn't made so, and its structure may differ.", "known_errors": "Against PySCF's r²SCAN with all electrons in 11 small molecules, the gradients at In, Ga and Zn were on average 10 to 12% too small with the usual potentials, and 2 to 4% with semicore ones, which free the next s and p shells. With either they were about 4% too small at O, and 3% too large at H. In four cells of amorphous InGaZnO₄, semicore potentials raised In's by 10%, Ga's by 9% and Zn's by 4%. No value here is corrected for that. In five defects' cells with the usual potentials, a cutoff of 600 eV or four k-points moved an element's in r²SCAN by under 1% on average. No larger cell was tried, and no second code has repeated a film.", "lab_check": "Against seven measured couplings of Zn, Ga and O in crystalline oxides and hydroxides, r²SCAN's median miss was 20%, which misses our bar of 15%, LAK's 20% and HSE06's 18%. r²SCAN's were 20 to 26% too small at three Ga, 43% at the one Zn, and up to 17% too large at three O. With semicore potentials, which we tried afterwards, its median miss was 18%. We found none at In or H, or in a film.", "series": "Quadrupole couplings: added H atoms in amorphous In–Ga–Zn oxide (In:Ga:Zn = 1:2:1)", "cell": {"name": "cell 7, site 159", "atoms_with_no_defect": "In18 Ga36 Zn18 O99", "side_Å": 12.81, "film's_density_g/cm³": 5.66}, "charge": "+1", "hydrogen_is": "a hydroxyl", "atoms_within_4_Å_of_the_defect_or_described_below,_by_their_numbers_in_this_cell,_xyz_in_Å": "H 171: 0.00 0.00 0.00; O 159: -0.71 0.68 0.19; O 141: 1.22 -0.83 -0.73; Ga 45: -2.37 -0.13 -0.20; Ga 30: -0.08 2.20 -1.03; O 106: -1.57 -1.32 -1.48; Zn 55: 0.45 -0.67 -2.50; Zn 56: -0.56 -1.32 2.32; O 121: 1.61 2.23 -0.37; In 15: 2.75 0.53 -0.23; O 115: -2.06 -2.02 0.97; O 162: -0.15 1.35 -2.75; O 77: 0.93 -2.47 1.57; Ga 21: 1.63 -2.64 -0.27; Ga 20: -1.43 -2.91 -0.54; O 83: -1.32 3.26 -0.19; O 132: -1.43 0.17 3.24; O 146: 3.18 -0.35 1.56; O 117: -3.06 0.87 -1.64; O 125: 0.75 2.84 2.26; O 98: 0.18 -3.63 -0.97; Ga 33: -0.96 3.27 1.63; O 122: -3.63 0.46 1.08; Ga 42: 2.56 -1.84 2.41", "nuclei": [{"nucleus": "²H of atom 171", "is": "a hydroxyl's H", "neighbours_(and_how_many_O_each_metal_has)": "nearest O at 1.001 and 1.65 Å; its O has Ga at 1.89 Å (5 O), Ga at 2.05 Å (5 O)", "C_Q_MHz": {"r²SCAN": 0.187, "LAK": 0.184, "HSE06": 0.188}, "η": {"r²SCAN": 0.09, "LAK": 0.1, "HSE06": 0.09}}, {"nucleus": "¹⁷O of atom 159", "is": "a hydroxyl's O", "neighbours_(and_how_many_O_each_metal_has)": "Ga at 1.89 Å (5 O), Ga at 2.05 Å (5 O); H at 1.001 Å", "from_the_defect_Å": 1.0, "in_the_perfect_film": "Ga at 1.84 Å (5 O), Ga at 1.87 Å (4 O), Zn at 2.33 Å (6 O)", "moved_from_there_Å": 0.37, "in_the_perfect_film_in_r²SCAN": {"C_Q_MHz": 5.06, "η": 0.57}, "C_Q_MHz": {"r²SCAN": 4.95, "LAK": 4.86, "HSE06": 5.06}, "η": {"r²SCAN": 0.77, "LAK": 0.89, "HSE06": 0.75}}, {"nucleus": "⁷¹Ga of atom 45", "is": "the most changed metal within 4 Å", "neighbours": "O at 1.88, 1.89, 1.89, 1.92 and 2.24 Å; nearest metal Zn at 2.92 Å", "from_the_defect_Å": 2.38, "in_the_perfect_film": "O at 1.84, 1.91, 1.92, 1.97 and 2.14 Å; nearest metal Ga at 2.92 Å", "moved_from_there_Å": 0.09, "in_the_perfect_film_in_r²SCAN": {"C_Q_MHz": 14.8, "η": 0.32}, "C_Q_MHz": {"r²SCAN": 16.3, "LAK": 16.5, "HSE06": 16.9}, "η": {"r²SCAN": 0.98, "LAK": 0.97, "HSE06": 0.98}}], "other_atoms_within_4_Å": {"columns": "the atom (and its neighbours), its distance from the defect in Å, C_Q in MHz in the perfect film in r²SCAN, the same here in r²SCAN, LAK and HSE06, and η here in r²SCAN", "rows": ["O 141 (InGaZn) 1.65 5.81 3.56 3.34 3.71 0.17", "Ga 30 (5 O, was 4 O) 2.43 -11.0 19.8 20.2 20.6 0.63", "O 106 (Ga2Zn2) 2.53 1.05 -1.30 1.23 1.40 0.99", "Zn 55 (5 O, was 4 O) 2.63 -36.7 -35.4 -35.9 -37.0 0.16", "Zn 56 (5 O, was 6 O) 2.73 -21.4 -19.4 -19.8 -20.2 0.24", "O 121 (InGa2) 2.77 3.84 4.64 4.26 4.87 0.53", "In 15 (5 O) 2.81 -84 -123 -122 -129 0.39", "O 115 (Ga3Zn) 3.04 3.41 3.54 3.38 3.60 0.27", "O 162 (Ga2Zn2) 3.07 -4.20 -3.08 -3.05 -3.14 0.17", "O 77 (InGa2Zn) 3.07 1.06 1.15 1.06 1.25 0.56", "Ga 21 (5 O) 3.12 -9.5 9.2 9.1 9.3 0.91", "Ga 20 (4 O) 3.29 -20.8 -19.7 -19.6 -20.6 0.63", "O 83 (InGa2) 3.52 5.75 5.42 5.09 5.63 0.53", "O 132 (Ga2Zn) 3.55 5.61 5.79 5.42 5.97 0.29", "O 146 (In2Ga) 3.56 5.02 5.04 4.53 5.36 0.44", "O 117 (Ga2Zn2) 3.58 3.62 3.85 3.58 4.01 0.70", "O 125 (Ga2Zn) 3.70 5.57 5.61 5.26 5.73 0.55", "O 98 (Ga3) 3.76 6.17 6.30 5.95 6.48 0.26", "Ga 33 (4 O) 3.78 13.2 12.0 12.0 12.5 0.84", "O 122 (Ga3) 3.81 5.75 6.07 5.70 6.26 0.04", "Ga 42 (5 O) 3.97 16.1 16.3 16.6 17.0 0.82"]}, "run_times": ["r²SCAN ground state, with core levels and field gradients, in VASP, 2 runs (171 to 172 atoms): 438 to 662 s each on 16 vCPUs (AMD EPYC).", "LAK ground state, with core levels and field gradients, in VASP (172 atoms): 980 s on 16 vCPUs (AMD EPYC).", "HSE06 ground state, with core levels and field gradients, in VASP (172 atoms): 3,764 s on 16 vCPUs (AMD EPYC)."]}